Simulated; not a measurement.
{"formula": "Li3ScCd4", "space_group": "P4/mmm", "property": "orbital make-up of the electronic states", "method": {"name": "r²SCAN, with Löwdin's projections of the states", "program": "our DFT code", "known_error": "In our tests on 61 crystals, our DFT code and VASP agreed within 0.05 eV on a centre and 1 point on a share nine times in ten, but another choice of orbitals often changes a share by 10 to 60% of itself, and typically moves a centre by 0.1 eV, or by 0.3 for an early metal's d and 0.7 for a metal's p."}, "notes": ["Our DFT code projects the states on free atoms' orbitals, made orthogonal by Löwdin's method, and our own script averages over energy, so counts and shares are approximate.", "A shell's centre is the mean energy of the middle 80% of its filled states, over all its element's atoms, and its marks are the means around their 10% and 90% points. Its count includes its share of the bonds, so a formally empty shell has one too.", "In our tests against measurement (in arXiv:1505.05245 and arXiv:2007.11150), r²SCAN put the d states of Zn and Cd 1.6 to 3.2 eV too high.", "Energies are from the Fermi level, and states are counted down to −17 eV. A shell may have gaps between its marks, so its centre is a mean and needn't be a level. Weight in a distant band can pull a mark far out, and the centre too.", "Densities of states are of both spins, and are converged to about 5%, except beside narrow peaks and in dips. Those at the Fermi level are averaged over about 0.1 eV, so beside a steep edge they take in its tail.", "The d shell of Sc is wide enough to take in part of the neighbours' states, so its weight in the filled states and at the Fermi level can be too high."], "caution": "Some of these results are doubtful; see the notes after them.", "structure": {"cell": {"a": 3.29, "c": 13.916}, "sites": [["Li", "1a", 0, 0, 0], ["Li", "2g", 0, 0, 0.2379], ["Sc", "1b", 0, 0, 0.5], ["Cd", "2h", 0.5, 0.5, 0.119], ["Cd", "2h", 0.5, 0.5, 0.3556]], "relaxed_in": "r²SCAN", "starting_structure": "a calculated one from the Alexandria database"}, "values": {"filled_shells": {"Sc 3d": {"electrons_per_atom": 2.2, "centre_eV": -1.19, "lower_mark_eV": -4.0, "upper_mark_eV": -0.1}, "Cd 4d": {"electrons_per_atom": 10.0, "centre_eV": -9.01, "lower_mark_eV": -9.3, "upper_mark_eV": -8.7}}, "states_at_the_fermi_level_per_eV_per_atom": 0.46, "mean_states_per_eV_per_atom_in_ranges_from_the_fermi_level": {"−1.5 to 0 eV": 0.43, "−0.3 to 0 eV": 0.51, "0 to 0.3 eV": 0.41, "0 to 1.5 eV": 0.4}, "shares_at_the_fermi_level_percent": {"Sc 3d": 41, "Cd 4d": 1, "the rest": 59}, "states_at_the_fermi_level_per_eV_per_atom_of_its_element": {"Sc 3d": 1.49, "Cd 4d": 0.008}}, "ground_state": {"method": "r²SCAN", "program": "our DFT code", "energy_above_hull_meV_per_atom": 21, "magnetic_order": "ferromagnetic", "kind_of_order_is_decided_in_this_method": false}, "notes_on_the_results": {"notes": ["Within 1.5 eV of the Fermi level the density of states, per eV and atom and averaged over about 0.1 eV, is highest (0.52) at −0.15 eV. Within 1.5 eV of the Fermi level it is lowest (0.29) at the lower end of that range.", "The rest of the states lies in shells that aren't named, such as most elements' outer s, or in no orbital, as between the atoms. At the Fermi level it is so large that the named shells are a poor description. Most metals' empty p shells aren't projected on, so their neighbours' counts and shares take in part of that weight.", "The remaining notes are on the crystal's structure and ground state.", "The magnetic order is undecided, since the lowest states are too close to rank with confidence. DFT often gives a metal weak moments that the real one lacks, so this one's may not be real."]}, "run_times": {"this_property": ["Our DFT code, r²SCAN single point with density of states (8 atoms, 363 k-points, 2,000-point k-mesh for the density of states, spin-polarised): 38 s on 16 vCPUs (Intel Xeon)."]}}